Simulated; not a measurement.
{"material": "amorphous SiO₂/largely crystalline HfO₂ with an oxide layer of 50% Ba and 50% In", "family": "dipole layers between amorphous silica and largely crystalline hafnia", "design": {"dopant": "In", "codopant": "Ba", "share": 50}, "added_cations_1e14_per_cm2": {"Ba": 3.63, "In": 3.63}, "method": "Learned potentials made this structure. NEP89 quenched the two films, and PET-MAD relaxed them, and then, with every mass set to 25 u, melted the middle of the stack at 5000 K, held it at 3200 K for 4.5 ps, cooled it to 1400 K in 9 ps and then to 100 K, and relaxed it. r²SCAN at 500 eV (PAW, Γ point, dipole correction) then relaxed it for up to 12 steps, towards 0.12 eV/Å. Atoms tagged 0 stayed where the potentials put them, and those tagged 2 moved as one body. The undoped stacks' and crystalline oxides' values were calculated beforehand in the DFT code, with the same PAW files. A threshold shift is the vacuum step of a blank, which is the same stack with a layer of HfO₂, less this stack's.", "check_against_measurements": "This method missed its check: for six elements, differences between mean shifts were 0.32 V off, where 0.25 was allowed and predicting no change gives 0.44. That supports a large change's direction, and not its size. The other quantities are unchecked. No measured shift was compared for Ba. No measured shift was compared for In.", "limits": "There is no silicon channel, gate metal or fixed charge, and the layer was put at the interface by hand. The potentials have no explicit long-range electrostatics. PET-MAD's energies favour large dipoles more than r²SCAN's do, so it probably exaggerates differences between layers. The slab's free faces can set its gap. The melt's height is fixed by an assumed volume for each oxide, which the added thickness mostly repeats.", "note": "This is one small glass. Its step scatters from glass to glass by 0.6 to 1.2 V, depending on the layer, so only the mean of many is a prediction. A state's shares are as the DFT code divides it among the atoms, and another division would give other shares.", "zero_of_the_shifts": "The blank only adds HfO₂ to HfO₂, which should shift nothing, yet its vacuum step lies 0.26 ± 0.05 V from that of the stack with no layer, for an unknown cause. So the zero of these shifts is unsure by about that much, and those from the blank were mostly more negative than the measured ones.", "threshold_shift_of_all_cells_V": {"mean": -0.942, "standard_error": 0.076, "cells": 127, "mean_from_the_stack_with_no_layer": -0.672}, "r2SCAN": {"vacuum_step_hafnia_less_silica_eV": -0.447, "slab_gap_eV": 3.658, "highest_filled_state_shares": {"O": 0.95, "Si": 0.0, "Hf": 0.04, "Ba": 0.0, "In": 0.0}, "lowest_empty_state_shares": {"O": 0.57, "Si": 0.02, "Hf": 0.05, "Ba": 0.04, "In": 0.32}, "threshold_shift_V": -0.607, "largest_force_left_eV_per_angstrom": 0.102, "dopants": {"Ba": {"effective_coordination_number": 6.05, "oxygen_bond_angstrom": 2.725, "share_of_its_oxygens_on_Si": 0.67, "share_of_its_oxygens_on_Hf": 0.48}, "In": {"effective_coordination_number": 5.05, "oxygen_bond_angstrom": 2.129, "share_of_its_oxygens_on_Si": 0.21, "share_of_its_oxygens_on_Hf": 0.84}}, "Si_O_Si_bridges": 42, "oxygens_on_one_Si": 12, "O_O_bonds": 0}, "structure_from_the_learned_potentials": {"cell_angstrom": [10.5, 10.5, 29.0], "elements": "O Si O O O Si Si Si Si O O Si O O Si O O Si O O O Si O O O O O Si Si Si O O O O O Si O Si O Si O O O Si Si O O O Si Si O O Si O Si O O O O O O Si O O Si O O O O O O Si Hf O O Hf O Hf O Hf O O Hf O Hf O O O O O Hf Hf Hf O O Hf O O O Hf O Hf O Hf O O O O Hf Hf Hf Hf O Hf O O O Hf O O O O O Hf O Hf O O O O Hf O O O O Hf O O O O O Hf O O Ba O O O Ba Ba In In O Ba O In O O O O In O", "tags": "000101101000011110101101111000110100010111000001100111101000011001010111222211211122221111112221221122221111221112222112212122111112211121222211111111111111111111", "positions_angstrom": [[9.705, 2.914, 5.095], [5.353, 4.503, 6.506], [2.316, 9.972, 5.62], [6.464, 3.335, 10.221], [0.91, 6.389, 7.435], [0.518, 7.956, 16.688], [5.708, 10.383, 11.403], [0.956, 6.766, 5.836], [0.005, 6.413, 10.963], [6.154, 0.969, 7.701], [7.594, 1.298, 5.533], [10.492, 2.656, 8.245], [0.578, 3.699, 7.15], [9.187, 6.343, 10.012], [5.062, 2.594, 10.669], [1.197, 6.944, 9.913], [1.242, 10.438, 10.573], [9.18, 1.547, 5.872], [5.217, 10.03, 9.867], [6.654, 5.392, 6.126], [1.913, 3.343, 11.244], [0.366, 0.432, 11.944], [1.204, 1.643, 8.623], [9.566, 9.948, 11.9], [9.989, 9.237, 16.7], [7.465, 5.437, 14.087], [10.448, 4.85, 11.63], [7.882, 5.614, 7.132], [3.874, 9.891, 6.156], [2.011, 6.292, 8.621], [0.042, 7.305, 12.255], [6.543, 6.137, 9.916], [5.508, 2.968, 5.989], [2.948, 5.909, 11.877], [10.183, 0.298, 5.522], [0.75, 9.684, 6.085], [4.953, 0.424, 5.454], [7.886, 7.07, 9.439], [9.308, 1.839, 7.47], [2.873, 4.631, 10.932], [9.475, 0.02, 9.406], [4.342, 3.956, 11.143], [0.666, 5.363, 5.013], [6.073, 1.426, 6.136], [3.725, 6.947, 6.319], [9.153, 5.271, 6.287], [5.13, 4.514, 8.127], [2.52, 4.921, 9.347], [0.307, 3.355, 11.076], [10.303, 4.247, 5.828], [4.221, 5.457, 5.861], [10.087, 3.367, 9.62], [0.594, 0.144, 9.05], [6.253, 5.44, 16.551], [6.354, 4.605, 9.225], [3.804, 10.355, 7.72], [10.352, 1.992, 11.835], [2.442, 7.147, 5.383], [4.506, 8.368, 6.081], [0.769, 9.697, 7.718], [0.193, 8.203, 5.619], [8.555, 9.928, 10.627], [7.866, 8.519, 10.134], [7.91, 7.113, 7.782], [4.909, 0.551, 8.67], [4.167, 7.574, 14.938], [7.689, 4.542, 8.353], [4.377, 1.93, 9.357], [3.37, 6.848, 7.915], [1.238, 0.145, 13.258], [7.29, 0.254, 11.165], [6.535, 4.647, 15.103], [0.934, 6.588, 23.548], [0.926, 2.586, 21.98], [0.934, 5.112, 22.164], [4.432, 1.334, 23.561], [1.007, 3.522, 18.31], [2.671, 10.368, 18.552], [2.683, 5.438, 23.981], [2.607, 4.944, 18.673], [1.217, 8.174, 15.225], [4.17, 6.431, 18.05], [6.181, 3.998, 22.454], [6.184, 0.186, 23.987], [0.93, 1.331, 23.56], [7.93, 10.365, 22.166], [5.822, 0.097, 16.329], [7.952, 1.085, 17.951], [2.852, 6.467, 20.158], [6.214, 1.232, 19.891], [4.21, 5.958, 16.115], [4.431, 2.409, 19.855], [7.932, 6.587, 23.551], [4.428, 7.835, 21.973], [0.932, 10.366, 22.159], [9.782, 4.855, 18.125], [2.68, 2.628, 23.935], [7.927, 2.588, 21.975], [7.668, 8.986, 18.333], [0.832, 2.25, 19.849], [6.184, 7.878, 23.928], [7.931, 1.336, 23.559], [4.433, 10.363, 22.172], [2.682, 3.996, 22.459], [9.666, 3.704, 20.254], [7.978, 3.568, 18.202], [2.642, 0.058, 16.261], [9.694, 1.264, 15.421], [6.182, 9.249, 22.456], [9.681, 9.252, 22.445], [8.464, 2.371, 16.385], [4.431, 7.684, 19.76], [4.434, 9.048, 18.156], [4.432, 6.582, 23.556], [2.676, 7.88, 23.926], [9.674, 2.632, 23.937], [7.928, 7.837, 21.966], [1.143, 7.608, 19.911], [4.294, 1.096, 18.251], [9.683, 5.443, 23.978], [4.431, 5.111, 22.165], [6.855, 3.074, 15.398], [9.682, 7.883, 23.916], [6.154, 10.374, 18.364], [4.428, 2.584, 21.975], [2.68, 9.249, 22.451], [6.224, 3.698, 20.351], [9.561, 4.002, 16.285], [2.709, 3.731, 20.329], [6.061, 9.048, 20.298], [7.757, 7.715, 19.85], [9.683, 0.188, 23.976], [6.182, 5.436, 23.979], [0.733, 5.876, 19.13], [2.64, 4.913, 16.525], [7.961, 2.364, 19.865], [2.677, 0.186, 23.979], [9.561, 1.124, 20.095], [7.931, 5.115, 22.163], [0.934, 7.837, 21.962], [6.179, 2.629, 23.93], [9.68, 4.0, 22.46], [6.059, 6.539, 19.941], [9.753, 8.611, 20.133], [4.186, 2.323, 15.964], [2.681, 9.054, 20.233], [1.509, 8.337, 17.992], [10.302, 6.522, 16.818], [5.568, 6.522, 12.534], [2.381, 8.312, 12.657], [9.5, 10.161, 18.508], [6.355, 4.965, 18.629], [4.951, 4.707, 14.599], [10.063, 5.685, 14.344], [5.232, 9.218, 12.364], [0.697, 10.411, 15.308], [8.352, 6.094, 18.88], [2.651, 1.238, 20.082], [0.862, 0.686, 18.349], [4.442, 3.787, 18.342], [4.318, 9.304, 15.959], [5.155, 1.422, 11.782]]}, "structure_after_r2SCAN": {"cell_angstrom": [10.5, 10.5, 29.0], "elements": "O Si O O O Si Si Si Si O O Si O O Si O O Si O O O Si O O O O O Si Si Si O O O O O Si O Si O Si O O O Si Si O O O Si Si O O Si O Si O O O O O O Si O O Si O O O O O O Si Hf O O Hf O Hf O Hf O O Hf O Hf O O O O O Hf Hf Hf O O Hf O O O Hf O Hf O Hf O O O O Hf Hf Hf Hf O Hf O O O Hf O O O O O Hf O Hf O O O O Hf O O O O Hf O O O O O Hf O O Ba O O O Ba Ba In In O Ba O In O O O O In O", "tags": "000101101000011110101101111000110100010111000001100111101000011001010111222211211122221111112221221122221111221112222112212122111112211121222211111111111111111111", "positions_angstrom": [[9.705, 2.914, 5.095], [5.353, 4.503, 6.506], [2.316, 9.972, 5.62], [6.47, 3.338, 10.207], [0.91, 6.389, 7.435], [0.549, 8.019, 16.468], [5.71, 10.448, 11.411], [0.956, 6.766, 5.836], [0.014, 6.45, 10.91], [6.154, 0.969, 7.701], [7.594, 1.298, 5.533], [10.492, 2.656, 8.245], [0.578, 3.699, 7.15], [9.206, 6.352, 9.954], [5.056, 2.624, 10.638], [1.219, 6.991, 9.884], [1.227, 10.429, 10.542], [9.18, 1.547, 5.872], [5.201, 10.046, 9.885], [6.654, 5.392, 6.126], [1.914, 3.338, 11.237], [0.357, 0.46, 11.901], [1.204, 1.643, 8.623], [9.551, 9.985, 11.891], [10.012, 9.291, 16.465], [7.498, 5.514, 13.866], [10.484, 4.892, 11.568], [7.882, 5.614, 7.132], [3.874, 9.891, 6.156], [2.011, 6.292, 8.621], [0.006, 7.374, 12.172], [6.55, 6.147, 9.894], [5.508, 2.968, 5.989], [2.913, 5.923, 11.843], [10.183, 0.298, 5.522], [0.75, 9.684, 6.085], [4.953, 0.424, 5.454], [7.892, 7.083, 9.432], [9.308, 1.839, 7.47], [2.86, 4.639, 10.918], [9.461, 0.021, 9.385], [4.336, 3.988, 11.084], [0.666, 5.363, 5.013], [6.073, 1.426, 6.136], [3.725, 6.947, 6.319], [9.153, 5.271, 6.287], [5.13, 4.514, 8.127], [2.478, 4.908, 9.33], [0.31, 3.377, 11.052], [10.303, 4.247, 5.828], [4.221, 5.457, 5.861], [10.083, 3.388, 9.599], [0.58, 0.145, 9.038], [6.275, 5.496, 16.305], [6.356, 4.611, 9.223], [3.804, 10.355, 7.72], [10.33, 2.011, 11.779], [2.442, 7.147, 5.383], [4.506, 8.368, 6.081], [0.769, 9.697, 7.718], [0.193, 8.203, 5.619], [8.546, 9.948, 10.619], [7.859, 8.522, 10.154], [7.91, 7.113, 7.782], [4.909, 0.551, 8.67], [4.197, 7.643, 14.716], [7.689, 4.542, 8.353], [4.374, 1.937, 9.335], [3.37, 6.848, 7.915], [1.285, 0.201, 13.167], [7.285, 0.298, 11.124], [6.561, 4.708, 14.865], [0.979, 6.676, 23.284], [0.971, 2.674, 21.716], [0.979, 5.2, 21.9], [4.477, 1.422, 23.296], [1.066, 3.593, 18.059], [2.73, 10.441, 18.295], [2.729, 5.526, 23.716], [2.64, 5.027, 18.435], [1.263, 8.217, 15.022], [4.204, 6.505, 17.798], [6.226, 4.086, 22.19], [6.229, 0.274, 23.722], [0.975, 1.419, 23.296], [7.975, 10.453, 21.902], [5.907, 0.197, 16.074], [8.006, 1.151, 17.715], [2.896, 6.55, 19.904], [6.264, 1.315, 19.638], [4.221, 6.021, 15.878], [4.478, 2.488, 19.598], [7.978, 6.675, 23.287], [4.474, 7.923, 21.708], [0.977, 10.454, 21.894], [9.818, 4.917, 17.924], [2.726, 2.716, 23.67], [7.972, 2.676, 21.71], [7.709, 9.05, 18.065], [0.892, 2.322, 19.594], [6.23, 7.965, 23.664], [7.976, 1.424, 23.294], [4.478, 10.45, 21.907], [2.727, 4.084, 22.194], [9.709, 3.796, 19.972], [7.994, 3.632, 17.948], [2.722, 0.121, 16.032], [9.746, 1.364, 15.189], [6.227, 9.337, 22.192], [9.726, 9.34, 22.18], [8.479, 2.44, 16.143], [4.473, 7.762, 19.499], [4.489, 9.118, 17.874], [4.478, 6.67, 23.291], [2.721, 7.968, 23.661], [9.72, 2.72, 23.672], [7.973, 7.925, 21.701], [1.188, 7.685, 19.665], [4.353, 1.171, 18.004], [9.728, 5.531, 23.714], [4.476, 5.199, 21.901], [6.881, 3.134, 15.133], [9.728, 7.971, 23.651], [6.208, 10.451, 18.117], [4.474, 2.672, 21.711], [2.726, 9.336, 22.186], [6.265, 3.783, 20.089], [9.588, 4.06, 16.079], [2.753, 3.807, 20.07], [6.099, 9.135, 20.024], [7.794, 7.795, 19.592], [9.728, 0.276, 23.712], [6.227, 5.524, 23.715], [0.771, 5.95, 18.908], [2.65, 4.99, 16.272], [8.005, 2.436, 19.618], [2.722, 0.274, 23.715], [9.62, 1.209, 19.842], [7.977, 5.203, 21.899], [0.979, 7.925, 21.698], [6.224, 2.717, 23.665], [9.725, 4.088, 22.195], [6.098, 6.624, 19.682], [9.796, 8.7, 19.88], [4.198, 2.41, 15.723], [2.731, 9.132, 19.969], [1.545, 8.417, 17.754], [10.33, 6.595, 16.628], [5.616, 6.674, 12.454], [2.372, 8.35, 12.587], [9.548, 10.23, 18.271], [6.39, 5.044, 18.378], [4.982, 4.786, 14.354], [10.105, 5.748, 14.221], [5.24, 9.329, 12.419], [0.755, 10.517, 15.208], [8.386, 6.167, 18.646], [2.698, 1.312, 19.82], [0.914, 0.757, 18.072], [4.477, 3.861, 18.082], [4.421, 9.398, 15.684], [5.15, 1.477, 11.77]]}, "run_times": ["melt and quench of 2 cells with the learned potential PET-MAD, 64 runs (162 atoms): 2,210 to 11,181 s each on 4 vCPUs (AMD EPYC, Intel Xeon).", "r²SCAN relaxation, 127 runs (162 atoms): 112 to 1,257 s each on 16 vCPUs (AMD EPYC, Intel Xeon).", "HSE06 single point, 4 runs (162 atoms): 539 to 985 s each on 16 vCPUs (AMD EPYC, Intel Xeon)."]}